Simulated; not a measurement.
{"series": "Competing phases: rutile TiO₂ with 1 Sc for Ti in 16 formula units, made neutral, in the lowest arrangement found, stress-free", "what_changes": "what makes it neutral", "about": "These values are gathered from the members' own records, and the series may have further members that aren't given here. A pair of members is compared in the methods that have both. The methods disagree on it if two put it in opposite orders, each by more than any stated margin, and it's otherwise too close to tell if one is within that margin. Signs are counted likewise. A percentage is null where the mean size is within the margin. Agreement between methods doesn't show that they're right.", "quantities": [{"quantity": "the anatase phase's energy over the rutile one's, in meV per formula unit", "methods_and_checks": ["DFT in VASP at 0 K, in small ordered cells, from structures that the learned potential PET-MAD proposed. Each functional has its own relaxations, but for HSE06, which is on the r²SCAN+rVV10 structures. Of the checks against measurements that bear on such cells, r²SCAN+rVV10 passed none and missed 1, as the members' records say. A doped cell is one arrangement in one shape of cell, either of which can decide the sign of a change. Every method here puts undoped anatase, brookite and α-PbO₂-type TiO₂ below rutile, though all three are measured to lie above it."], "members": [{"member": "1 Cl for O", "r²SCAN+rVV10": 29.4, "PBEsol": -26.9, "LDA": -4.7, "HSE06": -48.0}, {"member": "1 F for O", "r²SCAN+rVV10": 10.5, "PBEsol": -49.1, "LDA": -20.3, "HSE06": -78.2}, {"member": "1 P for Ti", "note": "The anatase cell ends in another form in the LDA than in r²SCAN+rVV10 and PBEsol, so their values are for different structures, in which some distances differ by about 2.2 Å or more, even at one volume.", "r²SCAN+rVV10": -15.4, "PBEsol": -59.8, "LDA": -18.2, "HSE06": -108.5}, {"member": "1 Sb for Ti", "r²SCAN+rVV10": 20.3, "PBEsol": -41.0, "LDA": -12.2, "HSE06": -69.6}, {"member": "1 Ta for Ti", "r²SCAN+rVV10": 4.0, "PBEsol": -56.0, "LDA": -27.8, "HSE06": -87.0}, {"member": "1 V for Ti", "r²SCAN+rVV10": 7.9, "PBEsol": -49.9, "LDA": -21.6, "HSE06": -79.8}, {"member": "1 interstitial H", "r²SCAN+rVV10": 6.6, "PBEsol": -50.7, "LDA": -23.7, "HSE06": -79.7}, {"member": "1 interstitial Li", "r²SCAN+rVV10": -22.6, "PBEsol": -76.6, "LDA": -51.4, "HSE06": -107.4}], "agreement": {"margin": 1.5, "all methods": {"on_each_member's_sign": {"agree": 2, "disagree": 6}, "on_each_pair's_order": {"agree": 20, "disagree": 4, "too_close_to_tell": 4}}, "PBEsol against r²SCAN+rVV10": {"on_each_member's_sign": {"agree": 2, "disagree": 6}, "on_each_pair's_order": {"agree": 26, "disagree": 0, "too_close_to_tell": 2}, "mean_difference": -56.3, "mean_absolute_difference_as_percent_of_the_mean_size": 386.2, "mean_absolute_difference_in_changes_between_members_as_percent_of_their_mean_size": 28.2}, "LDA against r²SCAN+rVV10": {"on_each_member's_sign": {"agree": 2, "disagree": 6}, "on_each_pair's_order": {"agree": 22, "disagree": 4, "too_close_to_tell": 2}, "mean_difference": -27.6, "mean_absolute_difference_as_percent_of_the_mean_size": 189.0, "mean_absolute_difference_in_changes_between_members_as_percent_of_their_mean_size": 43.5}, "HSE06 against r²SCAN+rVV10": {"on_each_member's_sign": {"agree": 2, "disagree": 6}, "on_each_pair's_order": {"agree": 25, "disagree": 0, "too_close_to_tell": 3}, "mean_difference": -87.4, "mean_absolute_difference_as_percent_of_the_mean_size": 598.9, "mean_absolute_difference_in_changes_between_members_as_percent_of_their_mean_size": 27.1}}}, {"quantity": "the α-PbO₂-type phase's energy over the rutile one's, in meV per formula unit", "methods_and_checks": ["DFT in VASP at 0 K, in small ordered cells, from structures that the learned potential PET-MAD proposed. Each functional has its own relaxations, but for HSE06, which is on the r²SCAN+rVV10 structures. Of the checks against measurements that bear on such cells, r²SCAN+rVV10 passed none and missed 1, as the members' records say. A doped cell is one arrangement in one shape of cell, either of which can decide the sign of a change. Every method here puts undoped anatase, brookite and α-PbO₂-type TiO₂ below rutile, though all three are measured to lie above it."], "members": [{"member": "1 Cl for O", "r²SCAN+rVV10": -4.2, "PBEsol": 0.0, "LDA": -10.1, "HSE06": 18.9}, {"member": "1 F for O", "r²SCAN+rVV10": -21.6, "PBEsol": -17.2, "LDA": -24.6, "HSE06": -2.6}, {"member": "1 P for Ti", "r²SCAN+rVV10": -42.5, "PBEsol": -23.5, "LDA": -17.5, "HSE06": -29.7}, {"member": "1 Sb for Ti", "r²SCAN+rVV10": -25.8, "PBEsol": -22.7, "LDA": -29.9, "HSE06": -8.7}, {"member": "1 Ta for Ti", "r²SCAN+rVV10": -29.5, "PBEsol": -24.9, "LDA": -32.0, "HSE06": -12.5}, {"member": "1 V for Ti", "r²SCAN+rVV10": -30.9, "PBEsol": -24.6, "LDA": -31.4, "HSE06": -12.2}], "agreement": {"margin": 1.5, "all methods": {"on_each_member's_sign": {"agree": 5, "disagree": 1}, "on_each_pair's_order": {"agree": 9, "disagree": 4, "too_close_to_tell": 2}}, "PBEsol against r²SCAN+rVV10": {"on_each_member's_sign": {"agree": 5, "disagree": 0, "too_close_to_tell": 1}, "on_each_pair's_order": {"agree": 11, "disagree": 0, "too_close_to_tell": 4}, "mean_difference": 6.93, "mean_absolute_difference_as_percent_of_the_mean_size": 26.9, "mean_absolute_difference_in_changes_between_members_as_percent_of_their_mean_size": 38.5}, "LDA against r²SCAN+rVV10": {"on_each_member's_sign": {"agree": 6, "disagree": 0}, "on_each_pair's_order": {"agree": 9, "disagree": 4, "too_close_to_tell": 2}, "mean_difference": 1.5, "mean_absolute_difference_as_percent_of_the_mean_size": 26.5, "mean_absolute_difference_in_changes_between_members_as_percent_of_their_mean_size": 74.3}, "HSE06 against r²SCAN+rVV10": {"on_each_member's_sign": {"agree": 5, "disagree": 1}, "on_each_pair's_order": {"agree": 14, "disagree": 0, "too_close_to_tell": 1}, "mean_difference": 17.9, "mean_absolute_difference_as_percent_of_the_mean_size": 69.7, "mean_absolute_difference_in_changes_between_members_as_percent_of_their_mean_size": 26.5}}}]}